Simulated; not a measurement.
{"formula": "(SeBr3)(IBr2)", "space_group": "P-1", "property": "orbital make-up of the electronic states", "method": {"name": "r²SCAN+rVV10, with Löwdin's projections of the states", "program": "our DFT code", "known_error": "In our tests on 61 crystals, our DFT code and VASP agreed within 0.05 eV on a centre and 1 point on a share nine times in ten, but another choice of orbitals often changes a share by 10 to 60% of itself, and typically moves a centre by 0.1 eV, or by 0.3 for an early metal's d and 0.7 for a metal's p."}, "notes": ["Our DFT code projects the states on free atoms' orbitals, made orthogonal by Löwdin's method, and our own script averages over energy, so counts and shares are approximate.", "A shell's centre is the mean energy of the middle 80% of its filled states, over all its element's atoms, and its marks are the means around their 10% and 90% points. Its count includes its share of the bonds, so a formally empty shell has one too.", "Energies are from the valence-band top, and states are counted down to −17 eV. A shell may have gaps between its marks, so its centre is a mean and needn't be a level. Weight in a distant band can pull a mark far out, and the centre too.", "The shares of the highest filled and the lowest empty state are means over any states that are degenerate with them. Those within 0.3 eV can differ, since a flatter band nearby can outweigh that state.", "The rest of the states lies in shells that aren't named, such as most elements' outer s, or in no orbital, as between the atoms.", "These states are calculated without spin–orbit coupling, which would split Br 4p, I 5p and Se 4p.", "The remaining notes are on the crystal's structure and ground state.", "With spin–orbit coupling a gap in r²SCAN+rVV10 is usually too narrow, so it needn't be nearer the real one than the gap without."], "caution": "The crystal's structure or ground state is in some doubt; see the notes after the results.", "values": {"filled_shells": {"Se 4p": {"electrons_per_atom": 3.4, "centre_eV": null, "lower_mark_eV": null, "upper_mark_eV": -1.7}, "I 5p": {"electrons_per_atom": 4.8, "centre_eV": -1.76, "lower_mark_eV": -4.6, "upper_mark_eV": -0.2}, "Br 4p": {"electrons_per_atom": 5.1, "centre_eV": -2.42, "lower_mark_eV": -5.3, "upper_mark_eV": -1.0}}, "shares_within_0.3_eV_of_the_valence_band_top_percent": {"I 5p": 61, "Br 4p": 35, "Se 4p": 3, "the rest": 1}, "shares_within_0.3_eV_of_the_conduction_band_bottom_percent": {"Br 4p": 57, "Se 4p": 32, "I 5p": 2, "the rest": 8}, "shares_of_the_highest_filled_state_percent": {"I 5p": 56, "Br 4p": 38, "Se 4p": 4, "the rest": 1}, "shares_of_the_lowest_empty_state_percent": {"Br 4p": 58, "Se 4p": 31, "I 5p": 3, "the rest": 9}}, "structure": {"cell": {"a": 5.989, "b": 9.537, "c": 10.335, "alpha": 107.5, "beta": 77.2, "gamma": 69.2}, "sites": [["Se", "2i", 0.2646, 0.2345, 0.8672], ["I", "1a", 0, 0, 0], ["I", "1g", 0, 0.5, 0.5], ["Br", "2i", 0.1747, 0.7304, 0.5422], ["Br", "2i", 0.0517, 0.2246, 0.7032], ["Br", "2i", 0.3302, -0.006, 0.2869], ["Br", "2i", 0.4769, 0.7454, 0.8895], ["Br", "2i", 0.3384, 0.4632, 0.866]], "relaxed_in": "r²SCAN+rVV10", "starting_structure": "a calculated one from the Alexandria database"}, "ground_state": {"method": "r²SCAN+rVV10", "program": "our DFT code", "energy_above_hull_meV_per_atom": 29, "magnetic_order": "none"}, "notes_on_the_results": {"notes": ["Part of Se 4p lies far down, among the s bands, which pull its lower mark down to −10.1 eV, and can pull its centre too, which comes out at −5.10 eV, so neither is given as a value.", "The remaining notes are on the crystal's structure and ground state.", "The crystal's relaxation moved far from the starting structure.", "In our tests on crystals of molecules, so narrow a gap in r²SCAN+rVV10 was typically 25 to 40% narrower than HSE06's, which may itself be too narrow."]}, "run_times": {"this_property": ["Our DFT code, r²SCAN+rVV10 single point with density of states (14 atoms, 60 k-points, 420-point k-mesh for the density of states): 81 s on 16 vCPUs (Intel Xeon)."]}}